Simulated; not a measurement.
{"formula": "Co2PaOsO8", "space_group": "Cmmm", "property": "Bader charges", "method": {"name": "r²SCAN+U (U = 2.3 eV on Co), with Bader's analysis of the density", "program": "our DFT code", "known_error": "In our tests on over 100 crystals, our DFT code's and VASP's mean charges of an element differed by 0.01 e in the median, and by about 0.3 e at most, in perchlorates, where our DFT code's match a calculation with all the electrons."}, "notes": ["Sites are numbered by element in the order of the structure's list, and are given only where an element's atoms differ by 0.05 e or more.", "A Bader charge is not an oxidation state: in a salt it's usually smaller, and in an alloy it also counts how the atoms share the space.", "Our own script averages the atoms' charges, and gives any maximum of the density on a bond between two like atoms of a non-metal or metalloid to those atoms.", "The values leave out spin–orbit coupling.", "The remaining notes are on the crystal's structure and ground state.", "Few compounds of Pa have been made, so a missing competing phase is likelier than usual.", "The magnetic orders were compared without spin–orbit coupling, which is strong on Os, and can change which is lowest.", "r²SCAN+U can choose the wrong magnetic order, or give one to a crystal that really has none."], "caution": "The crystal's structure or ground state is in some doubt; see the notes after the results.", "structure": {"cell": {"a": 6.512, "b": 6.571, "c": 6.581}, "sites": [["Co", "4k", 0, 0, 0.2625], ["Pa", "2b", 0.5, 0, 0], ["Os", "2c", 0.5, 0, 0.5], ["O", "4g", 0.1913, 0, 0], ["O", "4h", 0.2209, 0, 0.5], ["O", "8n", 0, 0.3034, 0.2822]], "relaxed_in": "r²SCAN+U (U = 2.3 eV on Co)", "starting_structure": "a calculated one from the Alexandria database"}, "values": {"mean_charges_e": {"Co": 1.5, "Pa": 2.98, "Os": 2.7, "O": -1.09}, "charges_of_unlike_sites_e": {"O1": -1.19, "O2": -0.97, "O3": -1.09}, "mean_basin_volumes_Å3": {"Co": 9.1, "Pa": 15.7, "Os": 9.6, "O": 12.2}}, "ground_state": {"method": "r²SCAN+U", "program": "our DFT code", "energy_above_hull_meV_per_atom": 60, "magnetic_order": "antiferromagnetic"}, "notes_on_the_results": {"notes": ["The remaining notes are on the crystal's structure and ground state.", "The crystal has moments on Os, which has no U, and in our tests on such compounds so narrow a gap in r²SCAN+U was typically a seventh of HSE06's."]}, "run_times": {"this_property": ["Our DFT code, r²SCAN+U single point with Bader charges (24 atoms, 128 k-points, spin-polarised): 36 s on 16 vCPUs (Intel Xeon)."]}}